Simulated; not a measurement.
{"formula": "Nb2Fe3Pt4", "space_group": "C2/m", "property": "relaxed structure and formation energy", "method": {"name": "r²SCAN", "program": "dft", "known_error": "On magnetic metals in our tests, it missed measured formation enthalpies by 0.08 eV per atom and volumes by 2% on average. Its competing phases and elements may have used any of our builds. Put on one zero, their energies agreed within 0.13 meV per atom in nine of ten, but about one magnetic run in fifty ended in another state."}, "notes": ["A learned potential took the relaxation's first steps, and DFT finished it. No distortion of lower symmetry was looked for, except any that an order of spins or orbitals brings, so the crystal may be unstable against one.", "The values with spin–orbit coupling rest on a further run, with no atom moved and the spins started along c. All the others leave it out.", "The hull is built from a list of measured and predicted phases of these elements, in the same method. Most of those were relaxed by a learned potential and then loosely by DFT, which in a few left the potential's cell as it was.", "In our tests the cohesive energies of 22 transition metals missed by 0.4 eV per atom on average, and a compound carries its elements' errors in proportion.", "The states at the Fermi level are averaged over about 0.1 eV.", "A label such as Fe1 counts that element's sites, in the structure's order.", "The formation energy is relative to bcc Nb, ferromagnetic bcc Fe and fcc Pt.", "Our list of phases has no other structure of this formula, so none was compared.", "r²SCAN puts the magnetic metals Cr, Fe and Co too low in energy beside many of their compounds, so one that has been made can seem unstable, most of all where that element is among its competing phases. In our tests, the formation energies of CoSb, Co₂P, Zr₂Co, HfCo₂, FeGe, FeSi and Cr₃Si lay about 0.1 to 0.2 eV per atom above measured ones, but those of Pt's alloys with Cr or Fe (CrPt₃, FePt, FePt₃ and Fe₃Pt) lay about as far below.", "r²SCAN can give a metal moments that are too large, or that the real one lacks, and can choose the wrong order."], "values": {"formation_energy_eV_per_atom": -0.449, "energy_above_hull_meV_per_atom": 72, "cohesive_energy_eV_per_atom": 5.96, "band_gap_eV": 0.0, "states_at_fermi_level_per_eV_per_atom": 0.6, "unenhanced_sommerfeld_coefficient_mJ_per_K2_per_mol_of_atoms": 1.4, "density_g_per_cm3": 14.17, "volume_Å3_per_atom": 14.76, "magnetic_order": "ferromagnetic", "kind_of_order_is_decided_in_this_method": true, "net_moment_μB_per_formula_unit": 8.16, "formation_energy_with_spin_orbit_eV_per_atom": -0.442, "band_gap_with_spin_orbit_eV": 0.0, "states_at_fermi_level_with_spin_orbit_per_eV_per_atom": 0.6, "dimensions_of_bonding": 3, "is_polar": false, "nearest_neighbours_Å": {"Fe–Pt": 2.68, "Nb–Pt": 2.73}, "neighbours": {"Nb": "7 Pt at 2.73 to 2.83 Å and 5 Fe (1 at 2.73, 2 at 2.74 and 2 at 2.76 Å) [cuboctahedron]", "Fe1": "8 Pt (2 at 2.75, 4 at 2.76 and 2 at 2.79 Å) and 4 Nb at 2.76 Å [cuboctahedron]", "Fe2": "6 Pt at 2.68 to 2.78 Å, 3 Fe (1 at 2.70 and 2 at 2.80 Å) and 3 Nb (1 at 2.73 and 2 at 2.74 Å) [cuboctahedron]", "Pt1": "6 Fe at 2.68 to 2.78 Å, 3 Nb (2 at 2.73 and 1 at 2.83 Å) and 3 Pt (1 at 2.76 and 2 at 2.77 Å) [cuboctahedron]", "Pt2": "4 Fe (1 at 2.75, 2 at 2.76 and 1 at 2.79 Å), 4 Pt (2 at 2.75 and 2 at 2.77 Å) and 4 Nb (2 at 2.76, 1 at 2.77 and 1 at 2.79 Å) [cuboctahedron]"}, "shortest_distances_of_other_pairs_Å": {"Nb–Nb": 3.87}, "lowest_mixture_of_other_formulas": [{"formula": "NbPt2", "space_group": "Immm", "share_of_atoms": 0.542, "formation_energy_eV_per_atom": -0.77, "structure_is_from": "the Materials Project"}, {"formula": "Fe8Pt", "space_group": "R-3", "share_of_atoms": 0.375, "formation_energy_eV_per_atom": -0.118, "structure_is_from": "our own calculations"}, {"formula": "NbPt", "space_group": "P4/mmm", "share_of_atoms": 0.083, "formation_energy_eV_per_atom": -0.71, "structure_is_by_analogy": true}], "energy_above_that_mixture_meV_per_atom": 72}, "structure": {"cell": {"a": 8.82, "b": 3.867, "c": 8.244, "beta": 109.14}, "sites": [["Nb", "4i", 0.3299, 0, 0.7752], ["Fe", "2a", 0, 0, 0], ["Fe", "4i", 0.3383, 0, 0.4466], ["Pt", "4i", 0.0096, 0, 0.3363], ["Pt", "4i", 0.3348, 0, 0.1123]], "relaxed_in": "r²SCAN", "before_relaxation": {"source": "a calculated one from the Alexandria database", "space_group": "C2/m", "cell": {"a": 8.857, "b": 3.907, "c": 8.239, "beta": 109.97}, "sites": [["Nb", "4i", 0.3287, 0, 0.7726], ["Fe", "2a", 0, 0, 0], ["Fe", "4i", 0.339, 0, 0.4476], ["Pt", "4i", 0.0104, 0, 0.337], ["Pt", "4i", 0.3345, 0, 0.1123]]}}, "run_times": {"relaxation_and_ground_state": ["The learned potential PET-OMat, first guess at the structure, which DFT may not use (9 atoms): 7 s on 4 vCPUs (Intel Xeon).", "r²SCAN single point (9 atoms, 72 k-points, spin-polarised): 48 s on 4 vCPUs (Intel Xeon).", "r²SCAN single point (9 atoms, 320 k-points, spin-polarised, light settings): 28 s on 16 vCPUs (Intel Xeon).", "r²SCAN relaxation, 3 runs (spin-polarised): from 16 s (9 atoms, 288 k-points, 6 steps) to 78 s (18 atoms, 168 k-points, 6 steps) on 16 vCPUs, summing to 2.1 min.", "r²SCAN single point (9 atoms, 320 k-points, light settings): 18 s on 4 vCPUs (Intel Xeon).", "r²SCAN single point, 20 runs (spin-polarised): from 8 s (9 atoms, 320 k-points, light settings) to 83 s (18 atoms, 192 k-points, light settings) on 16 vCPUs, summing to 10 min.", "r²SCAN single point with band energies (9 atoms, 675 k-points, bands at 482 k-points, spin-polarised): 61 s on 16 vCPUs (Intel Xeon).", "r²SCAN single point with density of states (9 atoms, 144 k-points, 1,152-point k-mesh for the density of states, spin-polarised): 14 s on 16 vCPUs (AMD EPYC).", "r²SCAN+SOC single point with density of states (9 atoms, 144 k-points, 1,152-point k-mesh for the density of states): 1.7 min on 16 vCPUs (Intel Xeon).", "Together these used 4.3 vCPU-hours."]}}